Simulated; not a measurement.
{"formula": "SrPdSi3", "space_group": "I4mm", "property": "surface energy and work function", "of": {"face": "(0 0 1)", "terminations": ["Sr, with Si at 1.07 Å beneath it as cut", "Pd, with 2 Si at 1.15 Å beneath it as cut"]}, "method": {"name": "r²SCAN on a slab", "program": "dft", "known_error": "In our r²SCAN tests, work functions were 0.2 eV too low on average and up to 0.7 (37 faces of 16 crystals), and five elements' mean surface energies within 21% of measurement; compounds' are untested."}, "notes": ["The surface stress is rough: in our test on one face of a metal, it went from 0.8 to 1.9 N/m with the mesh and the thickness.", "The cut breaks 21.6 Sr–Pd (3.36 Å), 21.6 Sr–Si (3.35 Å) and 5.4 Pd–Si (2.49 Å) bonds per nm², for the two new faces together.", "The slab's two sides differ, so its energy and stress are their means, and any pair of numbers is in the order of the terminations.", "The slab is bare and stoichiometric. A learned potential (PET-OMat) chose its cut and starting positions, from which r²SCAN relaxed it, with its middle held. A reconstruction may have been missed, and no other thickness was tried."], "structure": {"cell": {"a": 4.303, "c": 10.038}, "sites": [["Sr", "2a", 0, 0, 0], ["Pd", "2a", 0, 0, 0.3585], ["Si", "2a", 0, 0, 0.607], ["Si", "4b", 0, 0.5, 0.244]], "relaxed_in": "r²SCAN", "starting_structure": "a calculated one from the Materials Cloud three-dimensional crystals database, as copied in the data set Massive Atomic Diversity", "slab": {"atoms": 15, "thickness_A": 15.1, "surface_cell": {"a": 4.3, "b": 4.3, "gamma": 90.0}}}, "values": {"mean_surface_energy_J_per_m2": 1.15, "work_function_eV": [2.18, 4.56], "mean_tensile_surface_stress_averaged_over_directions_N_per_m": 0.5, "outer_atoms_move_out_from_slab_middle_A": [{"Sr": -0.15}, {"Pd": -0.08}]}, "ground_state": {"method": "r²SCAN", "program": "dft", "energy_above_hull_meV_per_atom": 8, "magnetic_order": "none"}, "notes_on_the_results": {"notes": ["Another cut of this face gives 1.17 J/m², as the mean of its two sides."]}, "run_times": {"this_property": ["The learned potential PET-OMat, first guess at the structure, which DFT may not use (5 atoms): 10 s on 4 vCPUs (AMD EPYC).", "The learned potential PET-OMat, screening and relaxations of candidate slabs, 3 runs (at most 112 atoms): from 24 s (1 face) to 2.0 min (12 faces) on 16 vCPUs, summing to 3.6 min.", "r²SCAN relaxation in a fixed cell, 5 runs (cell with vacuum): from 12 s (15 atoms, 81 k-points, 4 steps) to 2.5 min (40 atoms, 35 k-points, 5 steps) on 16 vCPUs (AMD EPYC), summing to 4.6 min.", "r²SCAN single point, 7 runs: from 25 s (10 atoms, 1,053 k-points) to 2.2 min (40 atoms, 70 k-points, cell with vacuum) on 16 vCPUs (AMD EPYC), summing to 6.8 min.", "r²SCAN single point, 3 runs: from 26 s (5 atoms, 13×13×13 k-mesh) to 90 s (5 atoms, 2,873 k-points) on 4 vCPUs (AMD EPYC), summing to 2.5 min.", "Together these used 4.2 vCPU-hours.", "These runs were for 5 cuts of its faces together."]}}